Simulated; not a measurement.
{"title": "A matched pair for the selective deposition of Ru: RuCp₂, with no inhibitor, on Ru(0001) and on chlorinated cristobalite", "precursor": "RuCp₂ [bis(cyclopentadienyl)ruthenium]", "co-reactant": "H₂ [hydrogen]", "series": ["Selective deposition: each precursor, with no inhibitor, on two surfaces. The first is bare Ru(0001), and the second is α-cristobalite SiO₂(101) with 4.9 Cl per nm²", "Selective deposition: RuCp₂ [bis(cyclopentadienyl)ruthenium], with no inhibitor, on two surfaces. The first is bare Ru(0001), and the second is each member in turn"], "method": "Plane-wave PAW DFT, on periodic slabs. Learned potentials quenched any glass and proposed the poses and paths, and r²SCAN+rVV10 refined the lowest, so it gives the structures, bond lengths and charges. The other functionals' energies are single points on those structures, with hybrids only where the slab has a gap. A lower pose or path may exist, and only a few sorts of first reaction were searched.", "known_errors": "Such calculations failed our test of whether they predict a measured selectivity. A kinetic rule, which we fixed beforehand, turned their energies into a call of growth on one surface, on the other, or with no selectivity. It was right for 22 of 50 published cases (44%), where always saying “no selectivity” is right for 25. Of the 25 selective cases it got 6 and had 3 backwards, and it called 9 of the other 25 selective. Where all the functionals agreed it was right for 19 of 38. On 24 further cases it got 11, as does that same guess. This tests the slabs, the energies and that rule together, and says nothing of any one energy's accuracy. The simpler comparisons of rates that are given here weren't tested themselves, and neither they nor the methods' agreement should be read as a forecast of whether or where a film grows. Each surface is one small, ideal patch, which is taken to stay as it is. A rate is that of the most reactive site that was found, however scarce, so a face with few such sites can seem as reactive as one with many. Steps, grain boundaries, dirt, later reactions, the precursor's decomposition in the gas and the growth of nuclei are left out, so a ratio of first steps' rates isn't a film's selectivity. This method's transition states missed our check against measurements: r²SCAN+rVV10 put 18 of 19, mostly of small molecules on silicon and metals, lower against the gas than experiments do, and was off by 0.38 eV on average (76% of their mean size, or 3.7 decades in a rate at 250 °C), and rev-vdW-DF2 by 0.30 eV (59%). A second check judged r²SCAN+rVV10's mean errors by pass marks that we fixed beforehand. Its measurements are mostly of small molecules, and its desorptions mostly of weakly bound ones, near 200 K. The 55 free-energy barriers to desorption from metals were 22% off, mostly too high, which passes, but is no better than guessing one value for all (rev-vdW-DF2 was 30% off, mostly too low, and misses). Without Au and Ag r²SCAN+rVV10's error is 32%, which would miss. The 31 on bare oxides and graphite were 18% off, which passes (rev-vdW-DF2 was 29% off, and misses). The 20 prefactors of desorption were 1.5 decades off, mostly too high, which only just passes, but is no better than guessing one value for all. The 16 free-energy barriers to a first reaction on metals were 26% off, mostly too low, which misses (rev-vdW-DF2 was 26% off, mostly too low, and misses). The 14 free-energy barriers to a layer's decomposition on metals were 51% off, mostly too high, which misses, and is no better than guessing one value for all (rev-vdW-DF2 was 50% off, and misses). The worst was four times too high, in a perfect layer that left its fragments no free site, and 3 more layers gave no value. The 10 chances that a precursor reacts at a collision were 4.2 decades off, too high in 8, which misses, and is no better than guessing one value for all (rev-vdW-DF2 was 4.0 decades off, too high in 8, and misses). About half of those references are our estimates from the dose that saturates a face, whereas the calculation is for its best site. The 12 chances that H₂ or CH₄ reacts at a collision with a metal were 1.6 decades off, too high in 12, which passes (rev-vdW-DF2 was 1.0 decades off, too high in 10, and passes). The 43 full layers' densities were 27% off, which misses. On metals the outcome was right for 42 of 43 molecules that react on heating, and 18 of 27 that leave whole, which misses. Another 5 of its slowest cases hadn't ended. No rate was checked for a precursor of Mo, Ru or Hf, on a native oxide, or for any precursor on a layer.", "definitions": "Energies are electronic ones, in eV, with no zero-point term. A binding energy, a top and a reaction energy count from the surface and the molecule apart, and are negative where they lie lower. A reaction's top is its highest saddle, or what stands in for one, and its products may lie higher still. Its barrier is that top above the whole molecule's bound state, as it's given. No barrier was searched between that state and the gas or a path's start, so the desorption barrier is taken as the binding's size. A reaction's values are those of the site where its path was followed, and its product may lie lower at another. A table of the fastest reaction's rates takes each method's own fastest at each temperature. A star marks what is bound to the surface, and ·H a molecule or ligand that has taken up a hydrogen.", "rates": {"about": "Rates are by transition-state theory, from each named method's energies on r²SCAN+rVV10's structures, with a value for each temperature. The spread is the range of the methods' logarithms. rev-vdW-DF2 and optB88-vdW are close kin, so their agreement shows little. Gases are ideal, with their translation, rigid rotation, symmetry number and spin. Calculated vibrations are r²SCAN+rVV10's harmonic ones, of the whole molecule and of the surface's light atoms that it engages. A small imaginary one counts as real, and any under 50 cm⁻¹ is raised to that. Estimated vibrations come from a rule of ours, which turns a gas's rigid motions into soft vibrations and is fitted to calculated ones, so their prefactors are only typical ones. On 919 calculated states, most of them outside that fit, it misses the free energy's thermal part by 12% on average (about 13-fold in a rate at 280 °C), and by far more with bulky ligands, so it's shifted to match a like calculated state where there is one. Every site is taken to cover 0.2 nm², to match the calculated one, to ignore its neighbours and to trap each molecule that strikes it while it's empty. Desorption follows from that by detailed balance. “At once” marks a constant over kT/h, about 10¹³ s⁻¹, where this theory fails and no spread is given. A reaction's rate is how fast an unreacted site is converted for good, if that were its only reaction. A product can fall back until its by-product leaves, or until a further step uses it up, which is assumed to take a second. Only the time that a site spends unreacted is counted, so a rate can exceed that step's. An H atom that splits off an arriving molecule on a metal is assumed not to return. The rate includes the wait for a molecule, so it can't exceed the collisions, and methods that all reach that limit may still differ on the barrier. Tunnelling, other conformers and a weakly bound molecule's free gliding are left out, so the spread isn't the whole error. These are single steps on an ideal face, and not rates of growth.", "celsius": [150, 250, 350], "pressures_Pa": {"precursor": 10, "co-reactant": 100}}, "surfaces": {"Ru(0001)": {"is": "bare Ru(0001)", "work_function_eV": {"r²SCAN+rVV10": 5.15}}, "chlorinated cristobalite": {"is": "α-cristobalite SiO₂(101) with 4.9 Cl per nm²", "slab's_band_edges_from_the_vacuum_eV": {"r²SCAN+rVV10": {"highest_filled": -8.57, "lowest_empty": -1.79}, "HSE06-D3(BJ)": {"highest_filled": -9.26, "lowest_empty": -1.52}}}}, "precursor_on_the_clean_surfaces": {"Ru(0001)": {"cell": "1.01 nm², 64 atoms before the gas, 3×3 k-points and 510 eV", "doubts": ["Some of these results are doubtful; see the notes after them."], "whole_molecule": {"held_by": "3 bonds between its Ru and the face's Ru and 6 bonds between its C and the face's Ru", "shortest_distances_Å": {"its Ru to the face's Ru": 2.47, "its C to the face's Ru": 2.13}, "its_most_stretched_bond": "Ru–C, by 111%", "bader_charge_of_the_bound_molecule_e": -0.47, "binding_energy_eV": {"r²SCAN+rVV10": -2.71, "rev-vdW-DF2": -2.33, "optB88-vdW": -2.21, "spread": "0.50 eV (18%)"}, "vibrations": "calculated"}, "fastest_reaction_by_r²SCAN+rVV10_at_250_C": {"equation": "RuCp₂ → C₁₀H₉Ru* + H*, by C–H scission", "doubts": ["Some of these results are doubtful; see the notes after them."], "sort": "scission of one of its C–H bonds", "lengths_at_its_top_Å": {"C–H, parting": 1.55}, "bader_charge_of_the_gas's_atoms_at_its_end_e": -0.76, "vibrations": "calculated", "log10_prefactor_per_second_at_250_C": 12.5, "notes_on_the_results": {"doubts": ["By r²SCAN+rVV10 at 250 °C its H could return within a second, so its rate holds only if that H is carried off."]}}, "log10_rate_of_the_fastest_reaction_per_site_per_second": {"r²SCAN+rVV10": [4.2, 4.2, 4.1], "rev-vdW-DF2": [4.2, 4.2, 4.1], "optB88-vdW": [4.2, 4.2, 4.1], "spread": [0.0, 0.0, 0.0]}, "notes_on_the_results": {"doubts": ["The bound molecule comes within 2.9 Å of its periodic image, so its energy includes that contact.", "The bound molecule has a bond far longer than in the gas (Ru–C, by 111%), so it's only loosely called whole. Its binding, and the barriers that count from it, are those of a molecule that has already opened or partly come apart."]}}, "chlorinated cristobalite": {"cell": "1.63 nm², 104 atoms before the gas, 1×1 k-points and 540 eV", "whole_molecule": {"held_by": "no bond or hydrogen bond, going by distances", "shortest_distances_Å": {"its H to the face's Si": 3.07}, "bader_charge_of_the_bound_molecule_e": 0.01, "binding_energy_eV": {"r²SCAN+rVV10": -0.5, "rev-vdW-DF2": -0.42, "optB88-vdW": -0.63, "HSE06-D3(BJ)": -0.55, "ωB97M-V": -0.58, "spread": "0.21 eV (42%)"}, "vibrations": "calculated", "desorption": {"log10_prefactor_per_second_at_250_C": 16.3, "log10_rate_constant_per_second": {"r²SCAN+rVV10": [11.7, 12.6, "at once"], "rev-vdW-DF2": [12.6, "at once", "at once"], "optB88-vdW": [10.1, 11.3, 12.1], "HSE06-D3(BJ)": [11.1, 12.1, 12.8], "ωB97M-V": [10.7, 11.8, 12.5], "spread": [2.5, null, null]}}}, "fastest_reaction_by_r²SCAN+rVV10_at_250_C": {"equation": "RuCp₂ → Ru(C₅H₅)* + C₅H₅*, opening one of the face's Si–O bonds (one of its paths)", "doubts": ["Some of these results are doubtful; see the notes after them."], "sort": "scission of its Ru–C₅H₅ bond", "lengths_at_its_top_Å": {"Ru–C, parting": 3.97, "Ru–O, forming": 2.25, "C–Si, forming": 1.94}, "bader_charge_of_the_gas's_atoms_at_its_end_e": -0.06, "vibrations": "calculated", "log10_prefactor_per_second_at_250_C": 11.6, "notes_on_the_results": {"doubts": ["By r²SCAN+rVV10 at 250 °C its product mostly falls back, so its rate rests on the assumed further step, and would be higher if that is quicker."]}}, "log10_rate_of_the_fastest_reaction_per_site_per_second": {"r²SCAN+rVV10": [-71.1, -59.9, -52.2], "rev-vdW-DF2": [-71.2, -60.0, -52.3], "optB88-vdW": [-67.2, -56.7, -49.6], "HSE06-D3(BJ)": [-71.2, -60.0, -52.3], "ωB97M-V": [-70.1, -59.1, -51.6], "spread": [4.0, 3.3, 2.7]}, "other_reactions": [{"equation": "RuCp₂ → Ru(C₅H₅)* + C₅H₅*, opening one of the face's Si–O bonds (one of its paths)", "notes_on_the_results": {"doubts": ["At 250 °C its product mostly falls back."]}}]}}, "co_reactant_on_the_clean_surface": {"Ru(0001)": {"cell": "1.01 nm², 64 atoms before the gas, 3×3 k-points and 510 eV", "doubts": ["Some of these results are doubtful; see the notes after them."], "whole_molecule": {"held_by": "2 bonds between its H and the face's Ru", "shortest_distances_Å": {"its H to the face's Ru": 1.7}, "its_most_stretched_bond": "H–H, by 28%", "bader_charge_of_the_bound_molecule_e": -0.07, "binding_energy_eV": {"r²SCAN+rVV10": -0.68, "rev-vdW-DF2": -0.51, "optB88-vdW": -0.43, "spread": "0.25 eV (37%)"}, "vibrations": "calculated", "desorption": {"log10_prefactor_per_second_at_250_C": 14.7, "log10_rate_constant_per_second": {"r²SCAN+rVV10": [7.1, 8.5, 9.5], "rev-vdW-DF2": [9.1, 10.2, 10.9], "optB88-vdW": [10.1, 11.0, 11.6], "spread": [3.0, 2.5, 2.1]}}}, "fastest_reaction_by_r²SCAN+rVV10_at_250_C": {"equation": "H₂ → H* + H*", "doubts": ["Some of these results are doubtful; see the notes after them."], "sort": "scission of its H–H bond", "lengths_at_its_top_Å": {"H–H, parting": 1.17}, "bader_charge_of_the_gas's_atoms_at_its_end_e": -0.56, "barrier_eV": {"r²SCAN+rVV10": 0.02, "rev-vdW-DF2": 0.03, "optB88-vdW": 0.04, "spread": "0.02 eV"}, "top_eV": {"r²SCAN+rVV10": -0.66, "rev-vdW-DF2": -0.48, "optB88-vdW": -0.38, "spread": "0.28 eV (42%)"}, "reaction_energy_eV": {"r²SCAN+rVV10": -1.38, "rev-vdW-DF2": -1.17, "optB88-vdW": -1.04, "spread": "0.34 eV (25%)"}, "vibrations": "calculated", "notes_on_the_results": {"doubts": ["By r²SCAN+rVV10 at 250 °C its H could return within a second, so its rate holds only if that H is carried off."]}}, "log10_rate_of_the_fastest_reaction_per_site_per_second": {"r²SCAN+rVV10": [6.3, 6.2, 6.2], "rev-vdW-DF2": [6.3, 6.2, 6.2], "optB88-vdW": [6.3, 6.2, 6.2], "spread": [0.0, 0.0, 0.0]}, "notes_on_the_results": {"doubts": ["The bound molecule has a bond far longer than in the gas (H–H, by 28%), so it's only loosely called whole."]}}}, "comparison": {"about": "These are calculated steps on ideal slabs, and no forecast of whether or where a film grows, even where the methods agree. A rule that we built on such steps called 22 of 50 published cases of selective deposition rightly (44%), where always saying “no selectivity” gets 25. What follows comes from the same states as the rates above. The precursor's uptake is how often an empty site gains it for at least a second. Where the bound molecule stays that long, every collision is assumed to count, less any that a calculated saddle before that state turns back. Otherwise it's the collisions times the chance of its likeliest reaction that leaves its central atom there. It has a range where a product can fall back or carry that atom off, or where the whole molecule, if it ignored its neighbours, would fill most sites but leaves within a second, as the further step that uses that state up takes a second or no time. Where r²SCAN+rVV10 has a by-product leave within that second, its calculated exit is the further step, and gives no range.", "log10_of_the_precursor's_uptake_on_Ru(0001)_over_that_on_chlorinated cristobalite": {"r²SCAN+rVV10": ["69.9 to 75.3", "57.4 to 64.1", "49.0 to 56.4"], "rev-vdW-DF2": ["70.1 to 75.4", "57.6 to 64.1", "49.1 to 56.4"], "optB88-vdW": ["66.0 to 71.5", "54.3 to 60.9", "46.3 to 53.7"], "spread": [4.1, 3.3, 2.8]}, "at_250_C": "By r²SCAN+rVV10, on Ru(0001) the precursor binds by 2.7 eV and stays, and is assumed to be taken up at every collision, which is an upper limit, as any barrier on its way in is left out. On Ru(0001) its bound state already has a bond far longer than in the gas, and so is partly reacted. On chlorinated cristobalite the precursor is taken up by reacting (RuCp₂ → Ru(C₅H₅)* + C₅H₅*, opening one of the face's Si–O bonds (one of its paths)), at under 10^-10 s⁻¹. Its calculated uptake is at least tenfold faster on Ru(0001) by all 3 methods."}}